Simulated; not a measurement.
{"formula": "Y3VB7", "space_group": "Cmcm", "property": "electric field gradients and quadrupole couplings", "method": {"name": "r²SCAN", "program": "dft", "known_error": "In our tests on 74 crystals, none a known magnet or with a U, 83 quadrupole couplings lay typically 10% from the measured ones, but small ones can be far off, and in four salts with nearly degenerate d orbitals Fe's Mössbauer splittings were mostly 1.6 to 3 times too large."}, "notes": ["The gradients are for atoms at rest. Vzz is the tensor's principal value of largest size. A coupling is the size of eQVzz/h, for the isotope's tabulated quadrupole moment Q (Stone, IAEA, INDC(NDS)-0833, 2021). A site's number counts its element's sites in the structure's order.", "The gradients are those of the magnetic state, whose order, uneven filling of the orbitals or slight distortion can give a site a gradient or an asymmetry that the structure's symmetry forbids. Where it makes a site's atoms differ, the largest is given. An NQR line leaves out the hyperfine field of that order, which would split it."], "caution": "Some of these results are doubtful; see the notes after them.", "values": {"sites": {"Y1": {"Vzz_1e21_V_per_m2": 4.74, "asymmetry": 0.9}, "Y2": {"Vzz_1e21_V_per_m2": -3.74, "asymmetry": 0.78}, "V": {"Vzz_1e21_V_per_m2": 4.42, "asymmetry": 0.17, "isotope": "51V", "quadrupole_coupling_size_MHz": 5.55, "highest_NQR_line_MHz": 1.19}, "B1": {"Vzz_1e21_V_per_m2": -0.22, "asymmetry": 0.42, "Vzz_axis": "along c", "isotope": "11B", "quadrupole_coupling_size_MHz": 0.213, "highest_NQR_line_MHz": 0.11}, "B2": {"Vzz_1e21_V_per_m2": 0.28, "asymmetry": 0.26, "Vzz_axis": "along a", "isotope": "11B", "quadrupole_coupling_size_MHz": 0.27, "highest_NQR_line_MHz": 0.137}, "B3": {"Vzz_1e21_V_per_m2": 0.29, "asymmetry": 0.71, "Vzz_axis": "at 47° to its shortest bond (to B)", "isotope": "11B", "quadrupole_coupling_size_MHz": 0.289, "highest_NQR_line_MHz": 0.156}, "B4": {"Vzz_1e21_V_per_m2": -0.23, "asymmetry": 0.56, "Vzz_axis": "towards a neighbouring B", "isotope": "11B", "quadrupole_coupling_size_MHz": 0.223, "highest_NQR_line_MHz": 0.117}}}, "structure": {"cell": {"a": 3.44, "b": 15.934, "c": 9.426}, "sites": [["Y", "4c", 0, 0.2423, 0.25], ["Y", "8f", 0, 0.1058, 0.5596], ["V", "4c", 0, 0.053, 0.25], ["B", "4c", 0, 0.4591, 0.25], ["B", "8f", 0, 0.2733, 0.5323], ["B", "8f", 0, 0.3682, 0.6496], ["B", "8f", 0, 0.479, 0.5954]], "relaxed_in": "r²SCAN", "starting_structure": "a calculated one from the Alexandria database"}, "ground_state": {"method": "r²SCAN", "program": "dft", "energy_above_hull_meV_per_atom": 5, "magnetic_order": "ferromagnetic", "kind_of_order_is_decided_in_this_method": false}, "notes_on_the_results": {"notes": ["By Löwdin's projections, B2's p orbital along the axis of Vzz holds 0.81 electrons, and the two across it 0.88 each on average; B3's p orbital along the axis of Vzz holds 0.82 electrons, and the two across it 0.88 each on average; B4's p orbital along the axis of Vzz holds 0.85 electrons, and the two across it 0.87 each on average. These counts move charge from anions to cations, so they compare only between sites with like neighbours, and to about 0.03 electron. In our tests an imbalance of under 0.2 electron followed the gradient poorly.", "At Y1, Y2 and V, a coarser mesh of k-points may change the gradient by up to a quarter, or by 0.04 × 10²¹ V/m² where it is small.", "Where the asymmetry is near 1, Vzz's sign and axis say little.", "The remaining notes are on the crystal's structure and ground state.", "The magnetic order is undecided, since a rougher run with opposed spins, which are slight within the atomic spheres, ended near or below parallel spins and wasn't followed up. DFT often gives a metal weak moments that the real one lacks, so this one's may not be real."]}, "run_times": {"this_property": ["r²SCAN single point with electric field gradients, 2 runs (22 atoms, spin-polarised): 54 s (432 k-points) and 85 s (800 k-points) on 16 vCPUs (AMD EPYC).", "r²SCAN single point (22 atoms, 432 k-points, spin-polarised): 68 s on 16 vCPUs (AMD EPYC).", "Together these used 55 vCPU-minutes."]}}